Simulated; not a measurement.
{"formula": "Li2ZnSnSe4", "space_group": "Pc", "property": "relaxed structure and formation energy", "method": {"name": "r²SCAN", "program": "dft", "known_error": "On compounds other than oxides and halides in our tests, it missed measured formation enthalpies by 0.06 eV per atom and volumes by 1.6% on average. Its competing phases and elements may have used any of our builds. Put on one zero, their energies agreed within 0.13 meV per atom in nine of ten, but about one magnetic run in fifty ended in another state."}, "notes": ["A learned potential took the relaxation's first steps, and DFT finished it. No distortion of lower symmetry was looked for, except any that an order of spins or orbitals brings, so the crystal may be unstable against one.", "The values with spin–orbit coupling rest on a further run, with no atom moved. All the others leave it out.", "The hull is built from a list of measured and predicted phases of these elements, in the same method. Most of those were relaxed by a learned potential and then loosely by DFT, which in a few left the potential's cell as it was.", "A label such as Li1 counts that element's sites, in the structure's order.", "The formation energy is relative to bcc Li, hcp Zn, grey Sn and trigonal Se.", "Our list of phases has no other structure of this formula, so none was compared.", "The gap in r²SCAN is typically 20 to 30% too narrow, by our tests."], "structure": {"cell": {"a": 6.732, "b": 7.068, "c": 10.738, "beta": 128.78}, "sites": [["Li", "2a", 0, 0.1598, 0], ["Li", "2a", 0.2534, 0.335, 0.755], ["Zn", "2a", 0.7475, 0.3249, 0.2509], ["Sn", "2a", 0.4995, 0.1729, 0.5028], ["Se", "2a", 0.1166, 0.1822, 0.4982], ["Se", "2a", 0.382, 0.3277, 0.2515], ["Se", "2a", 0.6275, 0.1673, 0.0086], ["Se", "2a", 0.8689, 0.3455, 0.7507]], "relaxed_in": "r²SCAN", "before_relaxation": {"source": "a measured one from the Crystallography Open Database", "space_group": "Pc", "cell": {"a": 6.685, "b": 7.03, "c": 10.671, "beta": 128.74}, "sites": [["Li", "2a", 0, 0.159, 0], ["Li", "2a", 0.262, 0.3307, 0.766], ["Zn", "2a", 0.7396, 0.3249, 0.248], ["Sn", "2a", 0.4905, 0.1733, 0.4991], ["Se", "2a", 0.1115, 0.1819, 0.4969], ["Se", "2a", 0.3713, 0.329, 0.2493], ["Se", "2a", 0.6181, 0.165, 0.0036], ["Se", "2a", 0.8616, 0.343, 0.7473]]}}, "values": {"formation_energy_eV_per_atom": -0.951, "energy_above_hull_meV_per_atom": 0, "cohesive_energy_eV_per_atom": 3.2, "band_gap_eV": 2.07, "gap_is_direct": true, "least_direct_gap_eV": 2.07, "density_g_per_cm3": 4.28, "volume_Å3_per_atom": 24.89, "magnetic_order": "none", "formation_energy_with_spin_orbit_eV_per_atom": -0.949, "band_gap_with_spin_orbit_eV": 1.97, "least_direct_gap_with_spin_orbit_eV": 1.97, "dimensions_of_bonding": 3, "is_polar": true, "nearest_neighbours_Å": {"Zn–Se": 2.45, "Li–Se": 2.54, "Sn–Se": 2.54}, "neighbours": {"Li1 and Li2": "4 Se at 2.54 to 2.59 Å [LiSe₄ tetrahedron, angles 106 to 114°]", "Zn": "4 Se (1 at 2.45, 2 at 2.46 and 1 at 2.47 Å) [ZnSe₄ tetrahedron, angles 106 to 114°]", "Sn": "4 Se (3 at 2.54 and 1 at 2.55 Å) [SnSe₄ tetrahedron]", "Se1, Se2, Se3 and Se4": "1 Zn at 2.45 to 2.47 Å, 2 Li at 2.54 to 2.59 Å and 1 Sn at 2.54 to 2.55 Å"}, "lowest_mixture_of_other_formulas": [{"formula": "Li2SnSe3", "space_group": "Cc", "share_of_atoms": 0.75, "formation_energy_eV_per_atom": -0.963, "structure_is_from": "the Materials Project"}, {"formula": "ZnSe", "space_group": "F-43m", "share_of_atoms": 0.25, "formation_energy_eV_per_atom": -0.851, "structure_is_from": "the Materials Project"}], "energy_above_that_mixture_meV_per_atom": -16}, "measured": ["Measured at an unlisted temperature: a = 6.685 Å, b = 7.030 Å, c = 10.671 Å and β = 128.74° (Zhang et al., Dalton Transactions, 2015; COD 7035178). The relaxed volume is 1.8% larger. In the measured cell, the relaxed fractional coordinates put every atom within 0.11 Å of its measured place.", "Measured: band gap 2.0 eV (powder, diffuse reflectance).", "Measured: band gap 1.87 eV (monoclinic).", "Measured: density 4.362 g/cm³ (monoclinic, calculated from X-ray cell).", "Measured: volume 24.45 Å³/atom (296 K, diffraction)."], "notes_on_the_results": {"notes": ["Through its 4 Se, each Li shares corners with 4 Li (Li–Se–Li 106 to 109°), 4 Zn and 4 Sn. Through its 4 Se, Zn shares corners with 8 Li and 4 Sn. Through its 4 Se, Sn shares corners with 8 Li and 4 Zn.", "The relaxed crystal is itself among the listed phases, and the Materials Project or the COD lists a sample in its space group.", "No moments survive from a start with parallel spins.", "The band gap is direct, at Γ."]}, "run_times": {"relaxation_and_ground_state": ["r²SCAN single point, 2 runs (16 atoms): 13 s (3×3×3 k-mesh) and 24 s (36 k-points, spin-polarised) on 4 vCPUs (AMD EPYC).", "r²SCAN single point (16 atoms, 96 k-points): 17 s on 16 vCPUs (AMD EPYC).", "r²SCAN relaxation (16 atoms, 36 k-points, 4 steps): 8 s on 16 vCPUs (AMD EPYC).", "r²SCAN single point with band energies (16 atoms, 36 k-points, bands at 90 k-points): 15 s on 16 vCPUs (AMD EPYC).", "r²SCAN single point with band energies (16 atoms, 36 k-points, bands at 6 k-points): 17 s on 4 vCPUs (AMD EPYC).", "r²SCAN+SOC single point with band energies (16 atoms, 3×3×3 k-mesh, bands at 12 k-points): 32 s on 16 vCPUs (AMD EPYC).", "Together these used 23 vCPU-minutes."]}}